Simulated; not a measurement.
{"formula": "La5Zn4Sn", "space_group": "P4/mmm", "property": "electric field gradients and quadrupole couplings", "method": {"name": "r²SCAN", "program": "dft", "known_error": "In our tests on 74 crystals, none a known magnet or with a U, 83 quadrupole couplings lay typically 10% from the measured ones, but small ones can be far off, and in four salts with nearly degenerate d orbitals Fe's Mössbauer splittings were mostly 1.6 to 3 times too large."}, "notes": ["The gradients are for atoms at rest. Vzz is the tensor's principal value of largest size. A coupling is the size of eQVzz/h, for the isotope's tabulated quadrupole moment Q (Stone, IAEA, INDC(NDS)-0833, 2021). A site's number counts its element's sites in the structure's order.", "Spin–orbit coupling is left out, which can move the gradients at and beside Sn. In our tests it moved some heavy elements' by next to nothing, and Bi's in Bi₂Se₃ by over half.", "The gradients are those of the magnetic state, whose order, uneven filling of the orbitals or slight distortion can give a site a gradient or an asymmetry that the structure's symmetry forbids. Where it makes a site's atoms differ, the largest is given. An NQR line leaves out the hyperfine field of that order, which would split it."], "caution": "Some of these results are doubtful; see the notes after them.", "structure": {"cell": {"a": 3.761, "c": 19.315}, "sites": [["La", "1a", 0, 0, 0], ["La", "2g", 0, 0, 0.1937], ["La", "2g", 0, 0, 0.3884], ["Zn", "2h", 0.5, 0.5, 0.0985], ["Zn", "2h", 0.5, 0.5, 0.2868], ["Sn", "1d", 0.5, 0.5, 0.5]], "relaxed_in": "r²SCAN", "starting_structure": "a calculated one from the Alexandria database"}, "values": {"sites": {"La1": {"Vzz_1e21_V_per_m2": -0.24, "asymmetry": 0.0, "Vzz_axis": "along c", "isotope": "139La", "quadrupole_coupling_size_MHz": 1.2, "highest_NQR_line_MHz": 0.258}, "La2": {"Vzz_1e21_V_per_m2": 1.84, "asymmetry": 0.0, "Vzz_axis": "along c", "isotope": "139La", "quadrupole_coupling_size_MHz": 9.19, "highest_NQR_line_MHz": 1.97}, "La3": {"Vzz_1e21_V_per_m2": -4.53, "asymmetry": 0.0, "Vzz_axis": "along c", "isotope": "139La", "quadrupole_coupling_size_MHz": 22.5, "highest_NQR_line_MHz": 4.83}, "Zn1": {"Vzz_1e21_V_per_m2": -0.37, "asymmetry": 0.0, "isotope": "67Zn", "quadrupole_coupling_size_MHz": 1.09, "highest_NQR_line_MHz": 0.328}, "Zn2": {"Vzz_1e21_V_per_m2": 0.94, "asymmetry": 0.0, "isotope": "67Zn", "quadrupole_coupling_size_MHz": 2.78, "highest_NQR_line_MHz": 0.835}, "Sn": {"Vzz_1e21_V_per_m2": -14.4, "asymmetry": 0.0}}}, "ground_state": {"method": "r²SCAN", "program": "dft", "energy_above_hull_meV_per_atom": 54, "magnetic_order": "ferrimagnetic", "kind_of_order_is_decided_in_this_method": false}, "notes_on_the_results": {"notes": ["At La1, a coarser mesh of k-points changes the gradient by 14%.", "At Zn1, Zn2 and Sn, a coarser mesh of k-points may change the gradient by up to a quarter, or by 0.04 × 10²¹ V/m² where it is small.", "The remaining notes are on the crystal's structure and ground state.", "The magnetic order is undecided, since the lowest states are too close to rank with confidence. DFT often gives a metal weak moments that the real one lacks, so this one's may not be real."]}, "run_times": {"this_property": ["r²SCAN single point with electric field gradients, 2 runs (10 atoms, spin-polarised): 41 s (676 k-points) and 82 s (1,452 k-points) on 16 vCPUs (AMD EPYC)."]}}